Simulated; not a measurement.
{"formula": "Ti2VCu", "space_group": "P4/mmm", "property": "Bader charges", "method": {"name": "r²SCAN, with Bader's analysis of the density", "program": "our DFT code", "known_error": "In our tests on over 100 crystals, our DFT code's and VASP's mean charges of an element differed by 0.01 e in the median, and by about 0.3 e at most, in perchlorates, where our DFT code's match a calculation with all the electrons."}, "notes": ["A Bader charge is not an oxidation state: in a salt it's usually smaller, and in an alloy it also counts how the atoms share the space.", "Our own script averages the atoms' charges, and gives any maximum of the density on a bond between two like atoms of a non-metal or metalloid to those atoms.", "Electrons between the atoms, as in an electride, count as an atom's unless the density has a maximum there.", "The remaining notes are on the crystal's structure and ground state.", "A non-collinear magnetic order, of which none was calculated, may be lower.", "r²SCAN can give a metal moments that are too large, or that the real one lacks, and can choose the wrong order."], "caution": "The crystal's structure or ground state is in some doubt; see the notes after the results.", "values": {"mean_charges_e": {"Ti": 0.98, "V": -0.59, "Cu": -1.37}, "mean_basin_volumes_Å3": {"Ti": 12.1, "V": 17.8, "Cu": 18.5}}, "structure": {"cell": {"a": 3.163, "c": 6.044}, "sites": [["Ti", "2g", 0, 0, 0.2573], ["V", "1c", 0.5, 0.5, 0], ["Cu", "1d", 0.5, 0.5, 0.5]], "relaxed_in": "r²SCAN", "starting_structure": "a calculated one from the Alexandria database"}, "ground_state": {"method": "r²SCAN", "program": "our DFT code", "energy_above_hull_meV_per_atom": 38, "magnetic_order": "ferrimagnetic", "kind_of_order_is_decided_in_this_method": false}, "notes_on_the_results": {"notes": ["The remaining notes are on the crystal's structure and ground state.", "The magnetic order is undecided, since the lowest states are too close to rank with confidence.", "Against the structure on which the magnetic orders were first compared, the lowest one's relaxation strains the crystal by up to 1.3% and shifts atoms by up to 0.05 Å."]}, "run_times": {"this_property": ["Our DFT code, r²SCAN single point with Bader charges (8 atoms, 1,944 k-points, spin-polarised): 85 s on 16 vCPUs (AMD EPYC)."]}}